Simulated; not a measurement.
{"formula": "Ba2MgAg6Al", "space_group": "R-3m", "property": "Bader charges", "method": {"name": "r²SCAN, with Bader's analysis of the density", "program": "our DFT code", "known_error": "In our tests on over 100 crystals, our DFT code's and VASP's mean charges of an element differed by 0.01 e in the median, and by about 0.3 e at most, in perchlorates, where our DFT code's match a calculation with all the electrons."}, "notes": ["A Bader charge is not an oxidation state: in a salt it's usually smaller, and in an alloy it also counts how the atoms share the space.", "Our own script averages the atoms' charges, and gives any maximum of the density on a bond between two like atoms of a non-metal or metalloid to those atoms.", "Electrons between the atoms, as in an electride, count as an atom's unless the density has a maximum there."], "values": {"mean_charges_e": {"Ba": 1.29, "Mg": 1.38, "Ag": -0.89, "Al": 1.35}, "mean_basin_volumes_Å3": {"Ba": 31.2, "Mg": 9.0, "Ag": 29.5, "Al": 11.5}}, "structure": {"cell": {"a": 6.977, "c": 18.504}, "sites": [["Ba", "6c", 0, 0, 0.2871], ["Mg", "3a", 0, 0, 0], ["Ag", "18h", 0.1347, 0.8653, 0.1197], ["Al", "3b", 0, 0, 0.5]], "relaxed_in": "r²SCAN", "starting_structure": "a calculated one from the Alexandria database"}, "ground_state": {"method": "r²SCAN", "program": "our DFT code", "energy_above_hull_meV_per_atom": 89, "magnetic_order": "none"}, "run_times": {"this_property": ["Our DFT code, r²SCAN single point with Bader charges (10 atoms, 7×7×7 k-mesh): 34 s on 4 vCPUs (Intel Xeon)."]}}